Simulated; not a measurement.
{"conductor": "TiSi2 (C54)", "space_group": "Fddd (70)", "shape": "a free-standing (001) film", "atoms_in_the_bare_cut's_repeat": "Ti8Si16", "cover_on_the_upper_face": "F", "nominal_thickness_nm_at_r²SCAN's_lattice": 1.7, "series": ["The (001) films of TiSi2 (C54), with F on the upper face", "Covers on the 1.70 nm (001) film of TiSi2 (C54)"], "about": "The ballistic conductance counts the channels that are open along the current, with the atoms at rest. It's the most that this perfect periodic structure could pass, with ideal contacts, and isn't a resistivity: a real line conducts far less once it's longer than a mean free path, and roughness can scatter its surface's states most.", "method": "Plane-wave PAW DFT in VASP, in r²SCAN, PBEsol and RPBE, at 450 eV, with the datasets F, Si and Ti_pv, about 13 Å of vacuum and no dipole correction. The structure is r²SCAN's, and in PBEsol and RPBE it's scaled evenly to that method's own bulk volume, without being relaxed again. The self-consistent run, which gives the work function, has a Gaussian smearing of 0.06 eV, and k-points that span 60 Å or more. In its fixed potential we took the bands and their slopes at 240 k-points in r²SCAN. Our own script then continued each level linearly across its cell of that mesh, found the chemical potential at 300 K, and averaged the number of open channels over the electrons' energies. The bulk's values are calculated likewise, along the same direction. The nominal thickness is that of a layer that holds the conductor's atoms at the bulk's mean volume for an atom. The adsorption energy is over the bare film and half of a molecule of F2, at 0 K and with no zero-point energy, so a negative one binds. 1 fΩ m² is 10⁻¹⁵ Ω m², and one quantum is 77.5 µS.", "structure_found_by": "It's a flat cut through the crystal. It keeps r²SCAN's bulk lattice along its plane, in the shortest repeat. PBEsol relaxed all its atoms, both as cut and from a shaken start with no symmetry. The shaken one ended no lower, to within 8 meV, so r²SCAN then relaxed the other. Longer repeats and other packings weren't searched, so it needn't be the lowest form, and a real film might reconstruct or break up. One F atom in each repeat was then set on the upper face at 6 places in turn, and the whole film was shaken and relaxed in PBEsol. Those ended up to 0.47 eV apart, and r²SCAN relaxed the lowest, in any symmetry that it nearly had and that cost it no energy. Other coverages, other orders and starts beneath the face weren't tried. The cover has one atom in each repeat of the bare film, or 5.1 per nm². It's perfectly ordered, so it changes the bands but scatters nothing. Its atoms lie 4.8 Å apart, in rows that are 4.1 Å apart and run at 0° to [1-10] and 60° to [100]. r²SCAN's relaxation has 0.1 eV of smearing, and k-points that span 40 Å or more. With those it also tried a start with parallel moments and one with mixed signs. No moment of 0.1 μB stayed that lowers the cell by 3 meV, so the final runs start with no spin.", "tests": "Our sums gave free electrons' exact conductance within 1% in one, two and three dimensions, but they can miscount at a node or a small gap, usually upwards, unless the mesh there is very fine. Several metals' bulk conductances are within about 1% of those that a second code, our DFT code, gave by another method, and CoSi's and CuAl2's within 3%. A finer mesh moved most tested bulks' by at most about 1%. In seven films, of Cu, Ru, Mo, NiAl, MoP, CoSi and NbAs, a cutoff of 600 eV, 5 Å more vacuum, denser k-points or a finer mesh for the bands moved r²SCAN's conductance by at most 1.1%, its excess energy by 0.4% and its work function by 0.03 eV (0.7%). ", "lab_check": "The conductance hasn't been checked against measurements. The work functions missed our check, on 24 clean faces of ten elements, in films of 1.5 nm or more, against Derry, Kern and Worth's recommended values (as arXiv:1902.07811 quotes them). On average r²SCAN's were 0.28 eV (5.9%) off, PBEsol's 0.20 eV (4.2%) and RPBE's 0.41 eV (8.7%), mostly too low, where our mark was 5%. Their changes between faces were 38 to 43% off, against a mark of 35%, though about 89% had the right sign.", "results": {"r²SCAN": {"ballistic_conductance_along": {"[1-10]": {"in_quanta_of_2e2_over_h_per_nm_of_width": 9.09, "per_area_of_the_cross_section_per_fOhm_m2": 0.413, "the_bulk's_per_fOhm_m2": 0.622, "over_the_bulk's": 0.664, "over_the_bare_film's": 0.887, "quanta_with_the_chemical_potential_shifted_by_eV": {"-0.2": 10.7, "-0.1": 9.73, "+0.1": 9.34, "+0.2": 9.76}, "conductivity_over_the_bulk's_if_all_states_had_one_lifetime": 0.465}, "[100]": {"in_quanta_of_2e2_over_h_per_nm_of_width": 10.0, "per_area_of_the_cross_section_per_fOhm_m2": 0.457, "the_bulk's_per_fOhm_m2": 0.669, "over_the_bulk's": 0.682, "over_the_bare_film's": 0.877, "quanta_with_the_chemical_potential_shifted_by_eV": {"-0.2": 11.7, "-0.1": 10.7, "+0.1": 9.9, "+0.2": 10.6}, "conductivity_over_the_bulk's_if_all_states_had_one_lifetime": 0.505}}, "density_of_states_at_the_chemical_potential_per_eV_and_atom_of_the_conductor": 0.34, "the_bulk's_density_of_states": 0.356, "mean_of_the_two_faces'_work_functions_eV": 4.68, "adsorption_energy_eV_per_atom": -4.68}, "PBEsol": {"lengths_scaled_by": 0.9958, "ballistic_conductance_along": {"[1-10]": {"in_quanta_of_2e2_over_h_per_nm_of_width": 9.1, "per_area_of_the_cross_section_per_fOhm_m2": 0.415, "the_bulk's_per_fOhm_m2": 0.624, "over_the_bulk's": 0.665, "over_the_bare_film's": 0.889, "quanta_with_the_chemical_potential_shifted_by_eV": {"-0.2": 10.8, "-0.1": 9.84, "+0.1": 9.37, "+0.2": 9.64}, "conductivity_over_the_bulk's_if_all_states_had_one_lifetime": 0.464}, "[100]": {"in_quanta_of_2e2_over_h_per_nm_of_width": 10.1, "per_area_of_the_cross_section_per_fOhm_m2": 0.459, "the_bulk's_per_fOhm_m2": 0.672, "over_the_bulk's": 0.683, "over_the_bare_film's": 0.889, "quanta_with_the_chemical_potential_shifted_by_eV": {"-0.2": 12.0, "-0.1": 10.8, "+0.1": 9.88, "+0.2": 10.4}, "conductivity_over_the_bulk's_if_all_states_had_one_lifetime": 0.5}}, "density_of_states_at_the_chemical_potential_per_eV_and_atom_of_the_conductor": 0.366, "the_bulk's_density_of_states": 0.38, "mean_of_the_two_faces'_work_functions_eV": 4.68, "adsorption_energy_eV_per_atom": -4.44}, "RPBE": {"lengths_scaled_by": 1.0101, "ballistic_conductance_along": {"[1-10]": {"in_quanta_of_2e2_over_h_per_nm_of_width": 9.17, "per_area_of_the_cross_section_per_fOhm_m2": 0.413, "the_bulk's_per_fOhm_m2": 0.613, "over_the_bulk's": 0.673, "over_the_bare_film's": 0.873, "quanta_with_the_chemical_potential_shifted_by_eV": {"-0.2": 10.8, "-0.1": 9.84, "+0.1": 9.51, "+0.2": 9.93}, "conductivity_over_the_bulk's_if_all_states_had_one_lifetime": 0.466}, "[100]": {"in_quanta_of_2e2_over_h_per_nm_of_width": 10.1, "per_area_of_the_cross_section_per_fOhm_m2": 0.454, "the_bulk's_per_fOhm_m2": 0.661, "over_the_bulk's": 0.687, "over_the_bare_film's": 0.853, "quanta_with_the_chemical_potential_shifted_by_eV": {"-0.2": 12.1, "-0.1": 10.7, "+0.1": 10.2, "+0.2": 10.9}, "conductivity_over_the_bulk's_if_all_states_had_one_lifetime": 0.504}}, "density_of_states_at_the_chemical_potential_per_eV_and_atom_of_the_conductor": 0.395, "the_bulk's_density_of_states": 0.397, "mean_of_the_two_faces'_work_functions_eV": 4.57, "adsorption_energy_eV_per_atom": -4.28}}, "agreement_on_the_conductance_per_area": {"[1-10]": {"range_across_methods_as_percent_of_their_mean": 1, "it_is": "below the bulk's in every method"}, "[100]": {"range_across_methods_as_percent_of_their_mean": 1, "it_is": "below the bulk's in every method"}}, "inside_the_film": {"about": "In r²SCAN. The shares of the conductance along [1-10] weigh each state by its projections on the atoms' spheres, which favour d orbitals.", "layers": 8, "spacings_of_the_top_layers_in_the_bulk_and_here_A": [[2.131, 2.159], [2.131, 2.146], [2.131, 2.128]], "the_cover": {"atoms_per_nm2": 5.1, "height_over_the_conductor's_highest_atom_A": 1.8, "bonds_within_1.25_times_its_shortest_A": {"Ti": [1.8]}, "percent_of_the_conductance": 0.7}, "percent_of_the_conductance_by_layer_from_the_top": [["TiSi2", 10.6], ["TiSi2", 12.1], ["TiSi2", 11.7], ["TiSi2", 11.3], ["TiSi2", 11.8], ["TiSi2", 12.2], ["TiSi2", 11.3], ["TiSi2", 18.3]]}, "structure_in_r²SCAN": {"repeat_A": [[4.7607, 0.0, 0.0], [-2.3597, 4.1347, 0.0]], "currents'_directions": {"[1-10]": [1.0, 0.0, 0.0], "[100]": [0.502, 0.865, 0.0]}, "atoms_A": [["Si", 6.039, -3.385, 7.503], ["Si", 3.42, -4.838, 7.503], ["Ti", 5.909, -6.179, 7.482], ["Si", 2.331, -2.709, 9.633], ["Si", 7.128, -5.514, 9.633], ["Ti", 4.73, -4.111, 9.577], ["Si", 4.764, -5.493, 11.756], ["Si", 4.695, -2.73, 11.756], ["Ti", 2.349, -4.111, 11.758], ["Si", 5.884, -4.783, 13.885], ["Si", 3.575, -3.44, 13.885], ["Ti", 3.529, -6.179, 13.871], ["Si", 5.956, -3.441, 16.007], ["Si", 3.503, -4.781, 16.007], ["Ti", 5.909, -6.179, 16.011], ["Si", 2.321, -2.722, 18.132], ["Si", 7.139, -5.501, 18.132], ["Ti", 4.73, -4.111, 18.147], ["Si", 4.714, -5.514, 20.275], ["Si", 4.746, -2.709, 20.275], ["Ti", 2.349, -4.111, 20.298], ["Si", 5.788, -4.856, 22.352], ["Si", 3.671, -3.367, 22.352], ["Ti", 3.529, -6.179, 22.622], ["F", -1.19, 2.091, 24.42]]}, "run_times": ["r²SCAN relaxation of a bulk crystal, in VASP, 2 runs (6 atoms): 101 to 345 s each on 16 vCPUs (AMD EPYC).", "r²SCAN bands of a bulk crystal, in VASP (6 atoms): 865 s on 32 vCPUs (AMD EPYC).", "PBEsol relaxation of a bulk crystal, in VASP, 2 runs (6 atoms): 52 to 232 s each on 16 vCPUs (AMD EPYC).", "PBEsol bands of a bulk crystal, in VASP (6 atoms): 338 s on 32 vCPUs (Intel Xeon).", "RPBE relaxation of a bulk crystal, in VASP, 2 runs (6 atoms): 48 to 154 s each on 16 vCPUs (AMD EPYC).", "RPBE bands of a bulk crystal, in VASP (6 atoms): 447 s on 32 vCPUs (AMD EPYC).", "PBEsol relaxation of a film, in VASP, 9 runs (24 to 25 atoms): 522 to 2,886 s each on 32 vCPUs (AMD EPYC, Intel Xeon).", "r²SCAN relaxation of a film, in VASP, 2 runs (24 to 25 atoms): 2,315 to 3,364 s each on 32 vCPUs (AMD EPYC, Intel Xeon).", "r²SCAN single point of a film, in VASP, 5 runs (24 to 25 atoms): 1,160 to 3,753 s each on 32 vCPUs (AMD EPYC, Intel Xeon).", "r²SCAN bands of a film, in VASP, 2 runs (24 to 25 atoms): 4,171 to 4,765 s each on 32 vCPUs (AMD EPYC).", "r²SCAN single point of a bulk crystal, in VASP (6 atoms): 268 s on 16 vCPUs (Intel Xeon).", "PBEsol bands of a film, in VASP, 2 runs (24 to 25 atoms): 1,705 to 2,047 s each on 32 vCPUs (AMD EPYC, Intel Xeon).", "PBEsol single point of a bulk crystal, in VASP (6 atoms): 182 s on 16 vCPUs (AMD EPYC).", "RPBE bands of a film, in VASP, 2 runs (24 to 25 atoms): 2,281 to 2,421 s each on 32 vCPUs (AMD EPYC, Intel Xeon).", "RPBE single point of a bulk crystal, in VASP (6 atoms): 209 s on 16 vCPUs (AMD EPYC).", "PBEsol relaxation of a film, in VASP, which ended unfinished, 2 runs (25 atoms): 2,339 to 2,705 s each on 32 vCPUs (AMD EPYC, Intel Xeon).", "r²SCAN relaxation of a molecule, in VASP, 2 runs (2 atoms): 22 to 31 s each on 16 vCPUs (AMD EPYC).", "r²SCAN single point of a molecule, in VASP (2 atoms): 42 s on 16 vCPUs (AMD EPYC).", "PBEsol single point of a film, in VASP (24 atoms): 714 s on 32 vCPUs (AMD EPYC).", "PBEsol relaxation of a molecule, in VASP, 2 runs (2 atoms): 6 to 47 s each on 16 vCPUs (AMD EPYC).", "PBEsol single point of a molecule, in VASP (2 atoms): 12 s on 16 vCPUs (AMD EPYC).", "RPBE single point of a film, in VASP (24 atoms): 932 s on 32 vCPUs (AMD EPYC).", "RPBE relaxation of a molecule, in VASP, 2 runs (2 atoms): 8 to 17 s each on 16 vCPUs (AMD EPYC).", "RPBE single point of a molecule, in VASP (2 atoms): 12 s on 16 vCPUs (AMD EPYC)."]}